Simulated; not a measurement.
{"formula": "La3Cu4Sn2Ge2", "space_group": "Immm", "property": "Bader charges", "method": {"name": "r²SCAN, with Bader's analysis of the density", "program": "our DFT code", "known_error": "In our tests on over 100 crystals, our DFT code's and VASP's mean charges of an element differed by 0.01 e in the median, and by about 0.3 e at most, in perchlorates, where our DFT code's match a calculation with all the electrons."}, "notes": ["A Bader charge is not an oxidation state: in a salt it's usually smaller, and in an alloy it also counts how the atoms share the space.", "Our own script averages the atoms' charges, and gives any maximum of the density on a bond between two like atoms of a non-metal or metalloid to those atoms.", "Electrons between the atoms, as in an electride, count as an atom's unless the density has a maximum there.", "The values leave out spin–orbit coupling."], "structure": {"cell": {"a": 4.551, "b": 6.839, "c": 14.97}, "sites": [["La", "2a", 0, 0, 0], ["La", "4j", 0.5, 0, 0.3694], ["Cu", "8l", 0, 0.3182, 0.344], ["Sn", "4i", 0, 0, 0.2172], ["Ge", "4h", 0, 0.185, 0.5]], "relaxed_in": "r²SCAN", "starting_structure": "a calculated one from the Open Quantum Materials Database"}, "values": {"mean_charges_e": {"La": 1.46, "Cu": -0.31, "Sn": -0.58, "Ge": -0.99}, "mean_basin_volumes_Å3": {"La": 22.2, "Cu": 16.5, "Sn": 26.0, "Ge": 24.1}}, "ground_state": {"method": "r²SCAN", "program": "our DFT code", "energy_above_hull_meV_per_atom": 0, "magnetic_order": "none"}, "run_times": {"this_property": ["Our DFT code, r²SCAN single point with Bader charges (11 atoms, 432 k-points): 16 s on 16 vCPUs (AMD EPYC)."]}}